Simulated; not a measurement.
{"formula": "NaTl2YCl6", "space_group": "R-3", "property": "spin–orbit splittings at the band edges", "method": {"name": "r²SCAN with spin–orbit coupling", "program": "dft", "known_error": "In our tests on 11 semiconductors with no atom heavier than tellurium, r²SCAN's split-off energies were typically 5% under the measured ones (in Carrier and Wei, arXiv:cond-mat/0403409), while its gaps are usually too narrow, and its spin splittings have had only one test against measurement (Sakano et al., arXiv:1205.3005)."}, "notes": ["The bands, and so the gap, were made self-consistent with spin–orbit coupling, with no atom moved.", "The crystal has an inversion, which with time reversal keeps every level twofold, so no band's spins are split.", "Coordinates of k are in the reciprocal axes of the conventional cell.", "The remaining notes are on the crystal's structure and ground state.", "The gap of a halide in r²SCAN+rVV10 is typically 25 to 35% too narrow, by our tests.", "With spin–orbit coupling a gap in r²SCAN+rVV10 is usually too narrow, so it needn't be nearer the real one than the gap without."], "structure": {"cell": {"a": 7.478, "c": 17.432}, "sites": [["Na", "3a", 0, 0, 0], ["Tl", "6c", 0, 0, 0.2517], ["Y", "3b", 0, 0, 0.5], ["Cl", "18f", 0.0116, 0.4297, 0.2517]], "relaxed_in": "r²SCAN+rVV10", "starting_structure": "a calculated one, made by putting other elements into a structure from the Materials Project or the Crystallography Open Database and relaxing it with the learned potential PET-OMat"}, "values": {"r²SCAN_gap_without_the_coupling_eV": 4.56, "r²SCAN_gap_with_the_coupling_eV": 4.31, "valence_top_at": "zone-boundary point k = (0, 0, 1.5)", "conduction_bottom_at": "zone-boundary point k = (0, 0, 1.5)", "valence_spin_splitting_meV": 0, "valence_spin_splitting_coefficient_α_eV_Å": 0, "conduction_spin_splitting_meV": 0, "conduction_spin_splitting_coefficient_α_eV_Å": 0}, "ground_state": {"method": "r²SCAN+rVV10", "program": "dft", "energy_above_hull_meV_per_atom": 22, "magnetic_order": "none"}, "notes_on_the_results": {"notes": ["Without the coupling, neither edge is a threefold level that lies clear of the other bands, so no split-off energy is given.", "The remaining notes are on the crystal's structure and ground state.", "Another structure of this formula, one from Alexandria in space group P2_1/c, lies 11 meV per atom below the crystal."]}, "run_times": {"this_property": ["r²SCAN single point, 2 runs (10 atoms): 7 s (50 k-points) and 8 s (5×5×5 k-mesh) on 4 vCPUs (Intel Xeon).", "r²SCAN single point with band energies, 2 runs (10 atoms, 50 k-points): 6 s (bands at 3 k-points) and 13 s (bands at 41 k-points) on 4 vCPUs (Intel Xeon).", "r²SCAN+SOC single point with band energies (10 atoms, 50 k-points, with a search for the band edges over many further k-points): 8 s on 16 vCPUs (Intel Xeon).", "Together these used 4.4 vCPU-minutes."]}}